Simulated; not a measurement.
{"formula": "RbOsO4F", "space_group": "C2/m", "property": "effective masses", "method": {"name": "r²SCAN without spin–orbit coupling or phonons, as the bare bands' conductivity masses, averaged over each edge's carriers at 300 K", "program": "The DFT code and BoltzTraP2 26.3.1"}, "notes": ["A carrier's mass is the harmonic mean over directions.", "The distance to the next band is the least at one k-point, among the states within 0.1 eV of the edge.", "A density-of-states mass gives the effective density of states at 300 K, and can lie under the conductivity mass where a band isn't parabolic.", "Spin–orbit coupling on its heavy atoms can change the masses markedly.", "Values are capped at 50 mₑ. A heavier mass is only rough, and the interpolation's noise can make it far too light.", "Coordinates of k are in the reciprocal axes of the conventional cell.", "The remaining notes are on the crystal's structure and ground state.", "The gap in r²SCAN is typically 20 to 30% too narrow, by our tests.", "With spin–orbit coupling a gap in r²SCAN is usually too narrow, so it needn't be nearer the real one than the gap without."], "caution": "Some of these results are doubtful; see the notes after them.", "values": {"electron_mass_mₑ": 29, "electron_masses_by_direction_mₑ": {"at 16° from [10−1]": 21, "at 8° from [101]": 28, "along b": "over 50"}, "electron_density_of_states_mass_mₑ": 20, "effective_density_of_conduction_states_at_300_K_per_cm3": 2.2e+21, "conduction_bottom_at": "zone-boundary point k = (1, 0, −0.5)", "distance_to_the_next_conduction_band_eV": 0.0, "hole_mass_mₑ": "over 50", "hole_masses_by_direction_mₑ": {"at 21° from [10−1]": 42, "at 13° from [101]": "over 50", "along b": "over 50"}, "hole_density_of_states_mass_mₑ": 28, "effective_density_of_valence_states_at_300_K_per_cm3": 3.7e+21, "valence_top_at": "Γ", "distance_to_the_next_valence_band_eV": 0.01}, "structure": {"cell": {"a": 9.128, "b": 8.813, "c": 7.897, "beta": 95.57}, "sites": [["Rb", "4i", 0.1707, 0, 0.1808], ["Os", "4i", 0.3378, 0, 0.7491], ["O", "4i", 0.237, 0, 0.5548], ["O", "4i", 0.4869, 0, 0.3125], ["O", "8j", 0.1566, 0.3345, 0.136], ["F", "4i", 0.1235, 0, 0.8304]], "relaxed_in": "r²SCAN", "starting_structure": "a calculated one from the Alexandria database"}, "ground_state": {"method": "r²SCAN", "program": "dft", "energy_above_hull_meV_per_atom": 0, "magnetic_order": "none"}, "notes_on_the_results": {"notes": ["Electrons, whose edge lies at the zone-boundary point k = (1, 0, −0.5): 20.8 mₑ at 16° from [10−1], 27.7 at 8° from [101] and 56 along b, with a harmonic mean of 29.5. Their density-of-states mass, with all bands and valleys, is 19.8 mₑ. At the edge's own wavevector, the next band lies 0.10 eV higher. Among the states within 0.1 eV of the edge, that vertical distance falls to zero.", "Holes, whose edge lies at Γ: 41.8 mₑ at 21° from [10−1], 57 at 13° from [101] and 68 along b, with a harmonic mean of 53. Their density-of-states mass, with all bands and valleys, is 28.0 mₑ. At the edge's own wavevector, the next band lies 0.04 eV lower. Among the states within 0.1 eV of the edge, that vertical distance falls to about 0.01 eV.", "HSE06 puts the valence top at zone-boundary point k = (0, 0, 0.5), so the holes' masses may differ from these."], "on_the_method": {"known_error": "We have no test on bands as narrow as its electrons' and holes', whose masses depend strongly on the functional, and whose real carriers often hop as small polarons."}}, "run_times": {"this_property": ["r²SCAN single point with band energies, 4 runs (14 atoms, 32 k-points): from 6 s (bands at 57 k-points) to 21 s (bands at 320 k-points) on 16 vCPUs, summing to 55 s.", "BoltzTraP2, band interpolation and Boltzmann transport (14 atoms, 9 bands, 130 irreducible k-points): 6 s on 4 vCPUs (AMD EPYC).", "Together these used 15 vCPU-minutes."]}}